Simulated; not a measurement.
{"title": "A matched pair for the selective deposition of Mo: MoOCl₄, with aniline as the inhibitor, on W(110) and on SiO₂", "precursor": "MoOCl₄ [tetrachlorooxomolybdenum]", "inhibitor": "aniline", "co-reactant": "H₂ [hydrogen]", "series": ["Selective deposition: each precursor, after aniline, on two surfaces. The first is bare W(110), and the second is amorphous SiO₂ with 4.1 OH per nm²", "Selective deposition: MoOCl₄ [tetrachlorooxomolybdenum], after each inhibitor, on two surfaces. The first is bare W(110), and the second is amorphous SiO₂ with 4.1 OH per nm²"], "method": "Plane-wave PAW DFT, on periodic slabs. Learned potentials quenched any glass and proposed the poses and paths, and r²SCAN+rVV10 refined the lowest, so it gives the structures, bond lengths and charges. The other functionals' energies are single points on those structures, with hybrids only where the slab has a gap. A lower pose or path may exist, and only a few sorts of first reaction were searched. On a layer those were up to three sorts at what is left of the surface, and one attack on the inhibitor.", "known_errors": "Such calculations failed our test of whether they predict a measured selectivity. A kinetic rule, which we fixed beforehand, turned their energies into a call of growth on one surface, on the other, or with no selectivity. It was right for 22 of 50 published cases (44%), where always saying “no selectivity” is right for 25. Of the 25 selective cases it got 6 and had 3 backwards, and it called 9 of the other 25 selective. Where all the functionals agreed it was right for 19 of 38. On 24 further cases it got 11, as does that same guess. This tests the slabs, the energies and that rule together, and says nothing of any one energy's accuracy. The simpler comparisons of rates that are given here weren't tested themselves, and neither they nor the methods' agreement should be read as a forecast of whether or where a film grows. Each surface is one small, ideal patch, which is taken to stay as it is. A rate is that of the most reactive site that was found, however scarce, so a face with few such sites can seem as reactive as one with many. Steps, grain boundaries, dirt, later reactions, the precursor's decomposition in the gas and the growth of nuclei are left out, so a ratio of first steps' rates isn't a film's selectivity. This method's transition states missed our check against measurements: r²SCAN+rVV10 put 18 of 19, mostly of small molecules on silicon and metals, lower against the gas than experiments do, and was off by 0.38 eV on average (76% of their mean size, or 3.7 decades in a rate at 250 °C), and rev-vdW-DF2 by 0.30 eV (59%). A second check judged r²SCAN+rVV10's mean errors by pass marks that we fixed beforehand. Its measurements are mostly of small molecules, and its desorptions mostly of weakly bound ones, near 200 K. The 55 free-energy barriers to desorption from metals were 22% off, mostly too high, which passes, but is no better than guessing one value for all (rev-vdW-DF2 was 30% off, mostly too low, and misses). Without Au and Ag r²SCAN+rVV10's error is 32%, which would miss. The 31 on bare oxides and graphite were 18% off, which passes (rev-vdW-DF2 was 29% off, and misses). The 20 prefactors of desorption were 1.5 decades off, mostly too high, which only just passes, but is no better than guessing one value for all. The 16 free-energy barriers to a first reaction on metals were 26% off, mostly too low, which misses (rev-vdW-DF2 was 26% off, mostly too low, and misses). The 14 free-energy barriers to a layer's decomposition on metals were 51% off, mostly too high, which misses, and is no better than guessing one value for all (rev-vdW-DF2 was 50% off, and misses). The worst was four times too high, in a perfect layer that left its fragments no free site, and 3 more layers gave no value. The 10 chances that a precursor reacts at a collision were 4.2 decades off, too high in 8, which misses, and is no better than guessing one value for all (rev-vdW-DF2 was 4.0 decades off, too high in 8, and misses). About half of those references are our estimates from the dose that saturates a face, whereas the calculation is for its best site. The 12 chances that H₂ or CH₄ reacts at a collision with a metal were 1.6 decades off, too high in 12, which passes (rev-vdW-DF2 was 1.0 decades off, too high in 10, and passes). The 43 full layers' densities were 27% off, which misses. On metals the outcome was right for 42 of 43 molecules that react on heating, and 18 of 27 that leave whole, which misses. Another 5 of its slowest cases hadn't ended. No rate was checked for a precursor of Mo, Ru or Hf, on a native oxide, or for any precursor on a layer. The SiO₂ slab isn't in its lowest form. The values here count from the slab as it was prepared, unless they say otherwise.", "definitions": "Energies are electronic ones, in eV, with no zero-point term. A binding energy, a top and a reaction energy count from the surface and the molecule apart, and are negative where they lie lower. A reaction's top is its highest saddle, or what stands in for one, and its products may lie higher still. Its barrier is that top above the whole molecule's bound state, as it's given. No barrier was searched between that state and the gas or a path's start, so the desorption barrier is taken as the binding's size. A reaction's values are those of the site where its path was followed, and its product may lie lower at another. A table of the fastest reaction's rates takes each method's own fastest at each temperature. But on a layer each reaction's way in from the gas was followed too, and gives the top where it's the harder step. A layer's loss counts from the intact layer, with any co-reactant apart. It's that of one of the better-held molecules, so a weaker one may go sooner, and the last ones later. A method that has no value for it is given r²SCAN+rVV10's in the fates. Those and the uptakes are a freshly dosed layer's, before any co-reactant. A star marks what is bound to the surface, and ·H a molecule or ligand that has taken up a hydrogen.", "rates": {"about": "Rates are by transition-state theory, from each named method's energies on r²SCAN+rVV10's structures, with a value for each temperature. The spread is the range of the methods' logarithms. rev-vdW-DF2 and optB88-vdW are close kin, so their agreement shows little. Gases are ideal, with their translation, rigid rotation, symmetry number and spin. Calculated vibrations are r²SCAN+rVV10's harmonic ones, of the whole molecule and of the surface's light atoms that it engages. A small imaginary one counts as real, and any under 50 cm⁻¹ is raised to that. Vibrations from the clean face are r²SCAN+rVV10's harmonic ones for the same sort of state without the inhibitor, so they leave out any entropy that crowding takes. Estimated vibrations come from a rule of ours, which turns a gas's rigid motions into soft vibrations and is fitted to calculated ones, so their prefactors are only typical ones. On 919 calculated states, most of them outside that fit, it misses the free energy's thermal part by 12% on average (about 13-fold in a rate at 280 °C), and by far more with bulky ligands, so it's shifted to match a like calculated state where there is one. Every site is taken to cover 0.2 nm², to match the calculated one, to ignore its neighbours and to trap each molecule that strikes it while it's empty. Desorption follows from that by detailed balance. “At once” marks a constant over kT/h, about 10¹³ s⁻¹, where this theory fails and no spread is given. A reaction's rate is how fast an unreacted site is converted for good, if that were its only reaction. A product can fall back until its by-product leaves, or until a further step uses it up, which is assumed to take a second. Only the time that a site spends unreacted is counted, so a rate can exceed that step's. A layer's group that leaves as a molecule counts as lost only once it's in the gas. An H atom that splits off an arriving molecule on a metal is assumed not to return. The rate includes the wait for a molecule, so it can't exceed the collisions, and methods that all reach that limit may still differ on the barrier. Tunnelling, other conformers and a weakly bound molecule's free gliding are left out, so the spread isn't the whole error. These are single steps on an ideal face, and not rates of growth.", "celsius": [250, 400, 550], "pressures_Pa": {"precursor": 10, "inhibitor": 100, "co-reactant": 100}}, "surfaces": {"W(110)": {"is": "bare W(110)", "work_function_eV": {"r²SCAN+rVV10": 4.99}}, "SiO₂": {"is": "amorphous SiO₂ with 4.1 OH per nm²", "note": "This is one patch of 1.5 nm² of one glass, whose sites differ from each other and from other patches'. It has strained small rings, and hollows about 5 Å deep.", "slab's_band_edges_from_the_vacuum_eV": {"r²SCAN+rVV10": {"highest_filled": -8.15, "lowest_empty": -1.93}, "HSE06-D3(BJ)": {"highest_filled": -9.09, "lowest_empty": -1.75}}}}, "precursor_on_the_clean_surfaces": {"W(110)": {"cell": "1.13 nm², 64 atoms before the gas, 3×3 k-points and 540 eV", "whole_molecule": "No adsorbed state in which it stays whole is given.", "fastest_reaction_by_r²SCAN+rVV10_at_400_C": {"equation": "MoOCl₄ → MoOCl₃* + Cl*", "doubts": ["Some of these results are doubtful; see the notes after them."], "sort": "scission of its Mo–Cl bond", "bader_charge_of_the_gas's_atoms_at_its_end_e": -2.04, "reaction_energy_eV": {"r²SCAN+rVV10": -7.3, "rev-vdW-DF2": -6.63, "optB88-vdW": -6.55, "spread": "0.75 eV (10%)"}, "vibrations": "calculated", "notes_on_the_results": {"doubts": ["No barrier was found on the path to its product, so its rate is an upper limit.", "Its reaction energy is that of a lower form of the product, to which no way was calculated."]}}, "other_reactions": [{"equation": "MoOCl₄ → MoCl₂* + O* + Cl* + Cl*, in which further bonds part too", "doubts": ["Some of these results are doubtful; see the notes after them."], "r²SCAN+rVV10": {"reaction_energy_eV": -8.72}, "notes_on_the_results": {"doubts": ["No path was found.", "Bonds other than its own changed too, and the energies include that.", "Its reaction energy is that of a lower form of the product, to which no way was calculated."]}}], "notes_on_the_results": {"doubts": ["No bound state of the whole molecule was found, as the poses that DFT relaxed reacted."]}}, "SiO₂": {"cell": "1.45 nm², 101 atoms before the gas, 1×1 k-points and 540 eV", "whole_molecule": {"held_by": "1 bond between its Mo and the face's O and 1 hydrogen bond between its Cl and the face's H", "shortest_distances_Å": {"its Mo to the face's O": 2.42, "its Cl to the face's H": 2.36}, "its_most_stretched_bond": "Mo–Cl, by 4%", "bader_charge_of_the_bound_molecule_e": -0.02, "binding_energy_eV": {"r²SCAN+rVV10": -0.96, "rev-vdW-DF2": -0.78, "optB88-vdW": -0.95, "HSE06-D3(BJ)": -0.97, "ωB97M-V": -0.99, "spread": "0.21 eV (22%)"}, "vibrations": "calculated", "desorption": {"log10_prefactor_per_second_at_400_C": 17.2, "log10_rate_constant_per_second": {"r²SCAN+rVV10": [9.2, 11.0, 12.1], "rev-vdW-DF2": [10.9, 12.3, 13.2], "optB88-vdW": [9.3, 11.0, 12.1], "HSE06-D3(BJ)": [9.0, 10.9, 12.0], "ωB97M-V": [8.9, 10.7, 11.9], "spread": [2.0, 1.6, 1.3]}}}, "fastest_reaction_by_r²SCAN+rVV10_at_400_C": {"equation": "O–H* + MoOCl₄ → O–MoOCl₃* + HCl", "doubts": ["Some of these results are doubtful; see the notes after them."], "sort": "exchange of its Cl with the face's O–H", "lengths_at_its_top_Å": {"O–Mo, forming": 3.18}, "reaction_energy_with_the_by_product_in_the_gas_eV": {"r²SCAN+rVV10": 0.03, "rev-vdW-DF2": 0.08, "optB88-vdW": -0.03, "HSE06-D3(BJ)": -0.04, "ωB97M-V": -0.06, "spread": "0.14 eV"}, "the_same_with_the_product_settled_to_a_lower_form_which_the_rates_do_not_use_eV": {"r²SCAN+rVV10": -0.5, "rev-vdW-DF2": -0.35, "optB88-vdW": -0.5, "HSE06-D3(BJ)": -0.54, "ωB97M-V": -0.63, "spread": "0.28 eV (56%)"}, "desorption_barrier_of_the_by_product_eV": {"r²SCAN+rVV10": 0.5, "rev-vdW-DF2": 0.4, "optB88-vdW": 0.44, "HSE06-D3(BJ)": 0.42, "ωB97M-V": 0.36, "spread": "0.14 eV (28%)"}, "vibrations": "calculated", "log10_prefactor_per_second_at_400_C": 13.0, "notes_on_the_results": {"doubts": ["Its top is that of an earlier step, on the one way that DFT traced back from its path's start, and another way might be lower."]}}, "other_reactions": [{"equation": "O–H* + MoOCl₄ → O–MoCl₄(OH)*", "doubts": ["Some of these results are doubtful; see the notes after them."], "r²SCAN+rVV10": {"reaction_energy_eV": -0.13}, "notes_on_the_results": {"doubts": ["At 400 °C its product mostly falls back.", "Its product is only a shoulder just past the saddle, and no settled form of it was found."]}}]}}, "inhibitor_on_the_clean_surfaces": {"W(110)": {"cell": "1.13 nm², 64 atoms before the gas, 3×3 k-points and 510 eV", "whole_molecule": {"held_by": "10 bonds between its C and the face's W and 1 bond between its N and the face's W", "shortest_distances_Å": {"its C to the face's W": 2.19, "its N to the face's W": 2.28}, "its_most_stretched_bond": "C–C, by 6%", "bader_charge_of_the_bound_molecule_e": -1.12, "binding_energy_eV": {"r²SCAN+rVV10": -3.68, "rev-vdW-DF2": -3.2, "optB88-vdW": -2.91, "spread": "0.77 eV (21%)"}, "vibrations": "calculated", "desorption": {"log10_prefactor_per_second_at_400_C": 19.1, "log10_rate_constant_per_second": {"r²SCAN+rVV10": [-16.1, -8.2, -3.3], "rev-vdW-DF2": [-11.5, -4.6, -0.3], "optB88-vdW": [-8.7, -2.4, 1.5], "spread": [7.4, 5.8, 4.8]}}}, "fastest_reaction_by_r²SCAN+rVV10_at_400_C": {"equation": "aniline → NHPh* + H*, by N–H scission", "doubts": ["Some of these results are doubtful; see the notes after them."], "sort": "scission of its N–H bond", "lengths_at_its_top_Å": {"N–H, parting": 1.38}, "bader_charge_of_the_gas's_atoms_at_its_end_e": -1.82, "reaction_energy_eV": {"r²SCAN+rVV10": -3.94, "rev-vdW-DF2": -3.4, "optB88-vdW": -3.14, "spread": "0.80 eV (20%)"}, "vibrations": "calculated", "log10_prefactor_per_second_at_400_C": 13.6, "notes_on_the_results": {"doubts": ["By r²SCAN+rVV10 at 400 °C its H could return within a second, so its rate holds only if that H is carried off.", "Its reaction energy is that of a lower form of the product, to which no way was calculated."]}}, "other_reactions": [{"equation": "aniline → C₆H₆N* + H*, by C–H scission", "r²SCAN+rVV10": {"reaction_energy_eV": -3.82}}]}, "SiO₂": {"cell": "1.45 nm², 101 atoms before the gas, 1×1 k-points and 540 eV", "whole_molecule": {"held_by": "1 hydrogen bond between its N and the face's H", "shortest_distances_Å": {"its N to the face's H": 1.73}, "bader_charge_of_the_bound_molecule_e": 0.11, "binding_energy_eV": {"r²SCAN+rVV10": -1.13, "rev-vdW-DF2": -1.03, "optB88-vdW": -1.3, "HSE06-D3(BJ)": -1.16, "ωB97M-V": -1.17, "spread": "0.27 eV (24%)"}, "vibrations": "calculated", "desorption": {"log10_prefactor_per_second_at_400_C": 17.1, "log10_rate_constant_per_second": {"r²SCAN+rVV10": [7.5, 9.6, 11.0], "rev-vdW-DF2": [8.5, 10.4, 11.6], "optB88-vdW": [5.8, 8.4, 9.9], "HSE06-D3(BJ)": [7.2, 9.4, 10.8], "ωB97M-V": [7.1, 9.4, 10.8], "spread": [2.7, 2.0, 1.7]}}}, "fastest_reaction_by_r²SCAN+rVV10_at_400_C": {"equation": "OH* + aniline → NHPh* + H₂O", "doubts": ["Some of these results are doubtful; see the notes after them."], "sort": "condensation of its N–H with the face's O–H group", "lengths_at_its_top_Å": {"N–H, parting": 1.34, "O–H, parting": 1.34, "Si–N, forming": 1.85, "H–O, forming": 1.18}, "desorption_barrier_of_the_by_product_eV": {"r²SCAN+rVV10": 0.5, "rev-vdW-DF2": 0.38, "optB88-vdW": 0.46, "HSE06-D3(BJ)": 0.39, "ωB97M-V": 0.47, "spread": "0.12 eV (24%)"}, "vibrations": "calculated", "log10_prefactor_per_second_at_400_C": 11.8, "notes_on_the_results": {"doubts": ["An approximate top stands in for its transition state, so its rate is rough.", "Its top is a saddle that a separate search of ours found, and wasn't converged again here."]}}, "other_reactions": [{"equation": "aniline → NHPh* + H*, by N–H scission, opening one of the face's Si–O bonds", "r²SCAN+rVV10": {"reaction_energy_eV": -0.46}, "notes_on_the_results": {"doubts": ["At 400 °C its product mostly falls back."]}}]}}, "inhibitor_layers": {"W(110)": {"form": "a layer of C₆H₆N from aniline, held by N–W and C–W bonds (aniline → C₆H₆N* + ½ H₂)", "molecules_in_the_cell": 4, "molecules_per_nm2": 2.7, "height_Å": 3.5, "bonds_to_the_face": {"N–W": {"for_each_molecule": 2.0, "mean_Å": 2.21}, "C–W": {"for_each_molecule": 6.0, "mean_Å": 2.4}}, "share_of_the_face_hidden_from_above": 0.9, "widest_opening_from_above_Å": 1.9, "widest_opening_with_one_missing_Å": 4.2, "energy_of_adding_the_first_eV": {"r²SCAN+rVV10": -3.16, "rev-vdW-DF2": -2.84, "optB88-vdW": -2.62, "spread": "0.54 eV (17%)"}, "loss_by_H₂": {"equation": "C₆H₆N* + H₂ → aniline + H*", "doubts": ["Some of these results are doubtful; see the notes after them."], "note": "In r²SCAN+rVV10 its top is crossed far faster than this, and the rate is set by the escape of what leaves.", "reaction_energy_with_the_by_product_in_the_gas_eV": {"rev-vdW-DF2": 1.9, "optB88-vdW": 1.74}, "vibrations": "calculated", "notes_on_the_results": {"doubts": ["Its path passes through a minimum at -1.43 eV in r²SCAN+rVV10, and its rate includes the wait there, with another state's vibrations standing in for that minimum's.", "The layer is crowded, in that its weakest molecule gains 1.6 eV less than a lone one in r²SCAN+rVV10. Any one molecule's loss can relieve that, so a fast loss may only thin the layer."]}}}, "SiO₂": {"form": "a layer of C₆H₆N from aniline, held by N–Si bonds, in place of some of the face's OH (aniline + OH* → C₆H₆N* + H₂O)", "molecules_in_the_cell": 5, "molecules_per_nm2": 3.4, "height_Å": 3.9, "bonds_to_the_face": {"N–Si": {"mean_Å": 1.7}}, "hydrogen_bonds": {"the face's O–H to its N": {"for_each_molecule": 0.2, "mean_Å": 1.78}, "its N–H to the face's O": {"for_each_molecule": 0.2, "mean_Å": 2.17}}, "share_of_the_face_hidden_from_above": 0.81, "widest_opening_from_above_Å": 3.2, "widest_opening_with_one_missing_Å": 4.3, "energy_of_adding_the_first_eV": {"r²SCAN+rVV10": 0.11, "rev-vdW-DF2": 0.12, "optB88-vdW": -0.07, "HSE06-D3(BJ)": -0.05, "ωB97M-V": 0.0, "spread": "0.19 eV (173%)"}, "notes_on_the_results": {"doubts": ["By r²SCAN+rVV10 this form wouldn't be taken up in 100 s at 100 Pa and then stay for a second, between 100 and 300 °C, so the layer may not form.", "At 200 °C, with the inhibitor at 100 Pa and what it gives off at 0.1 Pa, this layer's free energy is about 0.4 eV a cell above that of a layer of 1 molecule, by r²SCAN+rVV10 and a lone molecule's thermal terms. So it would fill only with more of the inhibitor, or less of that gas."]}}}, "precursor_on_a_full_layer": {"W(110)": {"cell": "1.48 nm², with 136 atoms in the slab and its layer, 2×2 k-points and a cutoff of 540 eV", "doubts": ["Some of these results are doubtful; see the notes after them."], "not_searched": ["The clean face's reaction MoOCl₄ → MoCl₂* + O* + Cl* + Cl*, in which further bonds part too wasn't searched here."], "whole_molecule": {"held_by": "bonding of its O to the face's W, bonding of its Cl to the face's W and hydrogen bonding of its Cl to an inhibitor's H", "shortest_distances_Å": {"its Cl to the face's W": 2.55, "its O to the face's W": 1.98}, "height_of_its_Mo_above_the_undisturbed_layer's_highest_heavy_atom_Å": -1.0, "bader_charge_of_the_bound_molecule_e": -1.49, "binding_energy_eV": {"r²SCAN+rVV10": -3.51, "rev-vdW-DF2": -2.8, "optB88-vdW": -3.03, "spread": "0.71 eV (20%)"}, "vibrations": "estimated", "desorption": {"log10_prefactor_per_second_at_400_C": 18.0, "log10_rate_constant_per_second": {"r²SCAN+rVV10": [-14.6, -7.3, -2.7], "rev-vdW-DF2": [-7.8, -2.0, 1.6], "optB88-vdW": [-10.0, -3.7, 0.2], "spread": [6.8, 5.3, 4.3]}}}, "fastest_reaction_by_r²SCAN+rVV10_at_400_C": {"equation": "[C₆H₅N]H* + MoOCl₄ → [C₆H₅N]MoCl₄(OH)*, where the inhibitor's group is in square brackets", "doubts": ["Some of these results are doubtful; see the notes after them."], "sort": "an attack at the inhibitor's own N–H", "lengths_at_its_top_Å": {"N–H, parting": 1.45, "H–O, forming": 1.11, "Mo–N, forming": 3.74}, "reaction_energy_eV": {"r²SCAN+rVV10": -2.68, "rev-vdW-DF2": -2.1, "optB88-vdW": -2.34, "spread": "0.58 eV (22%)"}, "vibrations": "estimated", "log10_prefactor_per_second_at_400_C": 13.2, "notes_on_the_results": {"doubts": ["By r²SCAN+rVV10 at 400 °C its product mostly falls back, so its rate rests on the assumed further step, and would be higher if that is quicker."]}}, "other_reactions": [{"equation": "MoOCl₄ → MoOCl₃* + Cl*", "r²SCAN+rVV10": {"reaction_energy_eV": -3.91}}, {"equation": "MoOCl₄ → its products* (Mo–Cl parted)", "doubts": ["Some of these results are doubtful; see the notes after them."], "r²SCAN+rVV10": {"reaction_energy_eV": -2.4}, "notes_on_the_results": {"doubts": ["No barrier was found.", "At 400 °C its product mostly falls back.", "That nothing hinders its way from the gas is the learned potential's finding alone.", "Its product has a MoOCl₃ with no bond to the face or the layer. Whether that would stay wasn't calculated."]}}], "notes_on_the_results": {"doubts": ["The search moved inhibitors by up to 1.9 Å across the face, and the energies include that. No barrier to those moves was calculated, so the layer may block more than this shows."]}}, "SiO₂": "It wasn't calculated, since this layer isn't shown to stay at any of these temperatures, by any of the methods."}, "precursor_on_a_layer_with_one_molecule_missing": {"W(110)": {"cell": "1.48 nm², with 123 atoms in the slab and its layer, 2×2 k-points and a cutoff of 540 eV", "not_searched": ["No further reaction was searched, since in the learned potential the precursor reacts freely with the face itself."], "whole_molecule": {"held_by": "bonding of its Mo to the face's W, bonding of its O to the face's W, bonding of its Cl to the face's W and hydrogen bonding of its Cl to an inhibitor's H", "shortest_distances_Å": {"its O to the face's W": 2.06, "its Mo to the face's W": 2.52}, "height_of_its_Mo_above_the_undisturbed_layer's_highest_heavy_atom_Å": -0.2, "bader_charge_of_the_bound_molecule_e": -2.52, "binding_energy_eV": {"r²SCAN+rVV10": -6.29, "rev-vdW-DF2": -5.51, "optB88-vdW": -5.51, "spread": "0.78 eV (12%)"}, "vibrations": "estimated", "desorption": {"log10_prefactor_per_second_at_400_C": 18.0, "log10_rate_constant_per_second": {"r²SCAN+rVV10": [-41.4, -28.1, -19.7], "rev-vdW-DF2": [-33.8, -22.3, -15.0], "optB88-vdW": [-33.9, -22.3, -15.0], "spread": [7.6, 5.8, 4.7]}}}, "other_reactions": [{"equation": "MoOCl₄ → its products* (Mo–Cl parted)", "doubts": ["Some of these results are doubtful; see the notes after them."], "r²SCAN+rVV10": {"reaction_energy_eV": -5.58}, "notes_on_the_results": {"doubts": ["No barrier was found.", "At 400 °C its product mostly falls back.", "That nothing hinders its way from the gas is the learned potential's finding alone."]}}]}, "SiO₂": "It wasn't calculated, since this layer isn't shown to stay at any of these temperatures, by any of the methods."}, "comparison": {"about": "These are calculated steps on ideal slabs, and no forecast of whether or where a film grows, even where the methods agree. A rule that we built on such steps called 22 of 50 published cases of selective deposition rightly (44%), where always saying “no selectivity” gets 25. What follows comes from the same states as the rates above. The precursor's uptake is how often an empty site gains it for at least a second. Where the bound molecule stays that long, every collision is assumed to count, less any that a calculated saddle before that state turns back. Otherwise it's the collisions times the chance of its likeliest reaction that leaves its central atom there. It has a range where a product can fall back or carry that atom off, or where the whole molecule, if it ignored its neighbours, would fill most sites but leaves within a second, as the further step that uses that state up takes a second or no time. Where r²SCAN+rVV10 has a by-product leave within that second, its calculated exit is the further step, and gives no range. By our own criterion the inhibitor stays where a lone molecule takes the layer's form within 100 s at 100 Pa, and then can't return to the gas within a second. A form that loses an H to a metal, or an acidic one to a bare metallic nitride's N or a metal's adsorbed O (whose hop to the metal is assumed), stays instead unless it's over 0.2 eV uphill in free energy, with that H adsorbed or gone as H₂ at 0.1 Pa, and always where we lack the H's energy. The layer is then taken to be complete, unless heat removes one of its molecules, or takes one over the top of a scission on a metal (other than a β hydrogen's), within a second, which may only thin it, and the precursor then has no rate. Nor has it where a form that wouldn't last crosses such a top, or loses one of two fragments other than H, sooner than it returns to the gas. Otherwise, where no form stays the surface is taken to be clean, though a few molecules may still break there, and where only another form does, whose layer wasn't calculated, the precursor has no rate. A layer is full by our own cut-off on what a further molecule gains, and a missing molecule's site is as it was before the inhibitor came. Further bonds, cross-links and reactions of a molecule's leftover ligands are left out, and only a few sorts of loss were searched. A form that has given off a by-product is assumed not to return, though on a hydroxylated oxide it might, by taking a neighbouring OH's proton.", "the_inhibitor's_fate": {"W(110)": {"note": "These leave out its decomposition, which has no calculated rate.", "r²SCAN+rVV10": ["stays unless it decomposes", "stays unless it decomposes", "stays unless it decomposes"], "rev-vdW-DF2": ["stays unless it decomposes", "stays unless it decomposes", "stays unless it decomposes"], "optB88-vdW": ["stays unless it decomposes", "stays unless it decomposes", "stays unless it decomposes"]}, "SiO₂": {"r²SCAN+rVV10": ["reacts too slowly to stay", "reacts too slowly to stay", "reacts too slowly to stay"], "rev-vdW-DF2": ["reacts too slowly to stay", "reacts too slowly to stay", "reacts too slowly to stay"], "optB88-vdW": ["reacts too slowly to stay", "reacts too slowly to stay", "reacts too slowly to stay"], "HSE06-D3(BJ)": ["reacts too slowly to stay", "reacts too slowly to stay", "reacts too slowly to stay"], "ωB97M-V": ["reacts too slowly to stay", "reacts too slowly to stay", "reacts too slowly to stay"]}}, "log10_of_the_precursor's_uptake_on_W(110)_over_that_on_SiO₂": {"without the inhibitor": {"r²SCAN+rVV10": [2.7, 3.1, 3.3], "rev-vdW-DF2": [3.6, 3.8, 3.8], "optB88-vdW": [2.4, 2.8, 3.0], "spread": [1.2, 1.0, 0.8]}}, "at_400_C": {"the inhibitor": "By r²SCAN+rVV10, on W(110) the inhibitor stays unless it decomposes, and on SiO₂ it reacts too slowly to stay. On W(110) no rate is given for the layer's loss by heat. On SiO₂ the inhibitor would react in about 10^3.9 s, so a longer dose or a slightly lower barrier would leave some of it. On SiO₂ the inhibitor's own barrier is rough, as its top is no saddle.", "without the inhibitor": "By r²SCAN+rVV10, on W(110) the precursor is taken up by reacting (MoOCl₄ → MoOCl₃* + Cl*), at about 10^4 s⁻¹. On W(110) DFT didn't search for a barrier on the way to that path's start, so the rate may be too high. On SiO₂ the precursor is taken up by reacting (O–H* + MoOCl₄ → O–MoOCl₃* + HCl), at about 10^1 s⁻¹. On SiO₂ that reaction may have an easier way than the one that is given, so the rate may be too low. Its calculated uptake is at least tenfold faster on W(110) by all 3 methods. It's over 1 s⁻¹ on both by all 3 methods."}}, "run_times": {"about": "Measured hours of all the calculations that this pair draws on, most of which other records share. A card is a GPU.", "programs": ["dft", "dft", "PET-MAD-S 1.6.0", "simple-dftd3 1.7"], "r²SCAN+rVV10": {"core_hours": 1442.6}, "rev-vdW-DF2": {"core_hours": 118.85}, "optB88-vdW": {"core_hours": 172.76}, "HSE06-D3(BJ)": {"core_hours": 3.73, "card_hours": 0.12}, "ωB97M-V": {"core_hours": 10.46, "card_hours": 0.24}, "searches, and other runs": {"core_hours": 407.8, "card_hours": 0.24}}}